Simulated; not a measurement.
{"subject": "A step of wet etching: the Si–Si bond of Si(SiH₃)₂(OH)–SiH₃, attacked in water by OH⁻, with 4 further water molecules", "context": "The cluster is a free molecule that stands for one site of silicon, with no lattice to hold it. The etchant is met in TMAH, KOH and ammonia baths. Clusters and etchants are crossed systematically, so this needn't be a workable etch, and one step's rate isn't a film's etch rate.", "cluster_smiles": "O[Si:1]([SiH3])([SiH3])[SiH3:2]", "etchant_smiles": "[OH-:3]", "numbered_atoms": "1 is the centre, 2 leaves it, and 3 or an atom like it attacks. Protons on N, O, S and halogens are free to move, so the names are of the starting forms.", "total_charge": -1, "method": {"search": "A learned potential (OrbMol-v2), with a correction for the solvent that we fitted to DFT, searched at random for the complexes, intermediates and saddles, with protons passing directly or by way of the other molecules. It kept only paths on which the named etchant breaks the named bond, though a water may bind the centre too, and which leave the cluster's other bonds whole. So an attack by another of the molecules, on another bond or on a capping group may be faster. Most of that search ran on a quicker network that we taught to copy the potential, which then refined the lowest. All structures are closed shells, so no path by way of radicals, or of the solid's own electrons and holes, was searched.", "structures_and_vibrations": "B3LYP-D4 in PySCF, in a C-PCM continuum of water with SMD's radii (but at least 2 Å for metals), then converged the lowest candidates, followed each saddle downhill to both its ends by relaxations in short steps, and gave the vibrations, by differences of its forces. Its basis is def2-SVP on H to F, and def2-TZVP on heavier atoms without the main groups' f functions, with diffuse functions on N, chalcogens and halogens. Every structure, vibration and energy here is from DFT or beyond. ", "energies": "Final energies are single points by PySCF, in the def2-TZVPD basis with density fitting, in SMD's continuum of water at 25 °C, with SMD18's radii for Br and I and at least 2 Å for each metal. Elements past Kr have def2's scalar-relativistic core potentials, and there is no other relativity, no spin–orbit coupling and no counterpoise correction. The second continuum is C-PCM, with 1.2 times the van der Waals radii (1.32 Å for H, and at least 2.4 Å for metals) and no surface tensions. The values in a vacuum are on the same structures. There most ions with two or more negative charges don't bind their last electrons, which only the basis holds in. CCSD(T) is a composite estimate of its basis limit in a vacuum, with ωB97M-V's solvation energy added: Hartree–Fock in quadruple zeta, MP2's correlation extrapolated from triple and quadruple zeta (both by PySCF), and Psi4's DLPNO-CCSD(T) less its local MP2 in triple zeta, with its normal cut-offs, but for a tight one on pairs and looser ones on triples. The bases are jun-cc-pV(n+d)Z for H, B to F and Al to Cl, cc-pwCVnZ for the d block, and aug-cc-pwCVnZ less its highest diffuse shell for the heavier p block, with core potentials from Cu on. The d block's outer cores and the heavier p block's d shells are correlated, and other cores are frozen. On 14 small reactions of ours, the local approximation was 0.014 eV (0.6% of their mean size) from canonical CCSD(T) on average, and at most 0.04 eV (3%), and bound every complex a little too weakly.", "charges_and_bond_orders": "Charges, Wiberg's bond orders (both in intrinsic atomic orbitals) and frontier levels are ωB97M-V's in SMD. Atoms are numbered by their lines in that point's own structure, and angles are in degrees.", "free_energies": "A free energy adds to each method's energy the zero-point and thermal terms of a rigid rotor and harmonic oscillator, with Grimme's free-rotor entropy for soft modes, at 1 mol/L. Each state is the lowest arrangement that was found for it, with no symmetry number or entropy of conformers, so values are for one bond. Changes of conformer and of hydrogen bonds, the moves of protons away from an intermediate's centre or within the reactants' and products' complexes, and a metal's uptake of water are all taken to be fast.", "barriers_and_rates": "The barrier is the largest rise in free energy along the path, from the separate reactants, their complex, or any intermediate that is reached before that rise's top. B3LYP-D4, with estimated thermal terms, judges which minima off the path are so reached. But where such a minimum seemed deep enough to raise the barrier, and its way in lay within about 30 kJ/mol of that top, ωB97M-V at 25 °C settles it for all methods. Every method's barrier is along the path that is lowest by ωB97M-V, which needn't be its own lowest. Rates are Eyring's, with no tunnelling or recrossing. The continuum is that of pure water at 25 °C at every temperature, which is a rough stand-in for a hot or concentrated bath, and its own entropy is counted in the energy. Bringing molecules together costs a gas's entropy here, so a barrier from the separate reactants probably grows too fast with temperature, by roughly 15 kJ/mol in 100 K, and these rates give no reliable activation energy."}, "known_errors": "These calculations missed their check against measurements, in every method. On 31 measured rates of molecules in water, ωB97M-V's barriers are 13 kJ/mol (17%) off on average, which is over a hundredfold in rate. It orders 49 of 53 clearly different pairs of molecules' rates rightly, but its differences are about as far off as the measured ones are large. Against 19 etch rates of Si, Ge and their compounds, each taken as one site's barrier, it's 27 kJ/mol (30%) off, and orders only 16 of 21 clear pairs rightly, so it doesn't predict selectivities. Its 22 activation energies are 30 kJ/mol (51%) too low on average. No molecule tested an oxidation, fluoride's attack on Si, or any bond of Si or Ge but Si–O, and nothing tested HfO₂, ZrO₂, a low-k film or any III–V compound but AlN. For Si–Si and Si–H bonds, ωB97M-V's barriers are 4 kJ/mol (5%) off on average against five etch rates of silicon, in baths with no oxidant. Water's own path also runs in such a bath, so a barrier above water's doesn't mean that this etchant slows the step. In our own tests, three new searches in place of the one, with an earlier and less thorough way of following them up, moved 102 barriers by 4 kJ/mol (6%) on average, 13 of them by over 10, and by at most 26. Converging and vibrating the structures again in a triple-zeta basis on every atom moved 21 smaller cases' barriers by 1.2 kJ/mol (1.4%) on average, and by at most 4. The forces leave out the grid's response. Adding it, on a finer grid, moved 34 structures' free energies by 0.3 kJ/mol on average (0.4% of a typical barrier), and by at most 3.", "separate_reactants": {"about": "The zero of every level is the cluster alone at 1 mol/L, and the etchant together with its waters at 1 mol/L, each in the continuum. The etchant's waters are arranged as in a further search, for forms with fewer hydrogen bonds, whose softer vibrations lower the free energy. ", "cluster": {"centre": "Si2", "centre's_charge": 0.52, "centre's_neighbours": [{"atoms": "Si2–Si5", "group": "SiH₃, which leaves", "length_ang": 2.355, "bond_order": 0.95, "charge": 0.36}, {"atoms": "Si2–O1", "group": "OH", "length_ang": 1.682, "bond_order": 0.74, "charge": -0.9, "hydrogen_bonds_accepted": 0, "angle_from_the_leaving_atom": 111}, {"atoms": "Si2–Si3", "group": "SiH₃", "length_ang": 2.348, "bond_order": 0.97, "charge": 0.39, "angle_from_the_leaving_atom": 110}, {"atoms": "Si2–Si4", "group": "SiH₃", "length_ang": 2.355, "bond_order": 0.95, "charge": 0.36, "angle_from_the_leaving_atom": 109}], "highest_filled_eV": -9.275, "lowest_empty_eV": 0.667}, "etchant_with_its_waters": {"molecules": "OH⁻ + 4 H₂O", "highest_filled_eV": -9.997}}, "mechanism": "associative: the centre takes a new group, and the bond breaks afterwards", "lowest_path_found": [{"point": "the reactants' complex", "molecules": "Si₄H₉O⁻ + 5 H₂O", "free_energy_at_25_C_kJ_per_mol": {"ωB97M-V": -8.7, "PBE0-D3(BJ)": -14.3, "r²SCAN-D4": -16.0, "LC-ωPBE-D3(BJ)": -4.8, "ωB97M-V in C-PCM": -16.6}, "energy_without_thermal_terms_by_ωB97M-V_kJ_per_mol": -80.2, "centre": "Si2", "centre's_charge": 0.57, "centre's_neighbours": [{"atoms": "Si2–Si5", "group": "SiH₃, which leaves", "length_ang": 2.361, "bond_order": 0.93, "charge": 0.32}, {"atoms": "Si2–O1", "group": "O", "length_ang": 1.623, "bond_order": 0.88, "charge": -1.01, "hydrogen_bonds_accepted": 3, "angle_from_the_leaving_atom": 112}, {"atoms": "Si2–Si3", "group": "SiH₃", "length_ang": 2.361, "bond_order": 0.93, "charge": 0.32, "angle_from_the_leaving_atom": 106}, {"atoms": "Si2–Si4", "group": "SiH₃", "length_ang": 2.361, "bond_order": 0.93, "charge": 0.32, "angle_from_the_leaving_atom": 106}]}, {"point": "saddle 1", "what": "Between the two ends of its descents, Si2–O7 forms and H22 moves from O7 to O6.", "unstable_mode_per_cm": "783i", "that_mode_mostly_changes": ["O6–H22", "O7–H22"], "free_energy_at_25_C_kJ_per_mol": {"ωB97M-V": 30.2, "PBE0-D3(BJ)": 32.4, "r²SCAN-D4": 28.7, "LC-ωPBE-D3(BJ)": 33.1, "ωB97M-V in C-PCM": 28.1}, "energy_without_thermal_terms_by_ωB97M-V_kJ_per_mol": -29.2, "centre": "Si2", "centre's_charge": 0.52, "centre's_neighbours": [{"atoms": "Si2–Si5", "group": "SiH₃, which leaves", "length_ang": 2.349, "bond_order": 0.96, "charge": 0.36}, {"atoms": "Si2–O1", "group": "OH", "length_ang": 1.707, "bond_order": 0.68, "charge": -0.93, "hydrogen_bonds_accepted": 0, "angle_from_the_leaving_atom": 108}, {"atoms": "Si2–Si3", "group": "SiH₃", "length_ang": 2.343, "bond_order": 0.97, "charge": 0.4, "angle_from_the_leaving_atom": 113}, {"atoms": "Si2–Si4", "group": "SiH₃", "length_ang": 2.349, "bond_order": 0.96, "charge": 0.37, "angle_from_the_leaving_atom": 113}, {"atoms": "Si2–O7", "group": "OH₂", "length_ang": 2.718, "bond_order": 0.09, "charge": -0.82, "hydrogen_bonds_accepted": 1, "angle_from_the_leaving_atom": 75}], "other_changing_bonds": [{"atoms": "O6–H22", "length_ang": 1.233, "bond_order": 0.42}, {"atoms": "O7–H22", "length_ang": 1.196, "bond_order": 0.45}]}, {"point": "intermediate 1", "what": "an adduct", "molecules": "Si₄H₁₁O₂⁻ + 4 H₂O", "free_energy_at_25_C_kJ_per_mol": {"ωB97M-V": 14.6, "PBE0-D3(BJ)": 19.6, "r²SCAN-D4": 15.4, "LC-ωPBE-D3(BJ)": 28.6, "ωB97M-V in C-PCM": 8.3}, "energy_without_thermal_terms_by_ωB97M-V_kJ_per_mol": -66.9, "centre": "Si2", "centre's_charge": 0.76, "centre's_neighbours": [{"atoms": "Si2–Si5", "group": "SiH₃, which leaves", "length_ang": 2.355, "bond_order": 0.92, "charge": 0.3}, {"atoms": "Si2–O1", "group": "OH", "length_ang": 1.713, "bond_order": 0.65, "charge": -0.89, "hydrogen_bonds_accepted": 1, "angle_from_the_leaving_atom": 122}, {"atoms": "Si2–Si3", "group": "SiH₃", "length_ang": 2.502, "bond_order": 0.74, "charge": 0.15, "angle_from_the_leaving_atom": 90}, {"atoms": "Si2–Si4", "group": "SiH₃", "length_ang": 2.361, "bond_order": 0.91, "charge": 0.28, "angle_from_the_leaving_atom": 114}, {"atoms": "Si2–O6", "group": "OH", "length_ang": 1.843, "bond_order": 0.44, "charge": -0.87, "hydrogen_bonds_accepted": 2, "angle_from_the_leaving_atom": 95}]}, {"point": "saddle 2", "what": "Between the two ends of its descents, Si2–Si5 breaks.", "unstable_mode_per_cm": "34i", "that_mode_mostly_changes": ["Si2–Si5"], "free_energy_at_25_C_kJ_per_mol": {"ωB97M-V": 29.6, "PBE0-D3(BJ)": 39.3, "r²SCAN-D4": 40.5, "LC-ωPBE-D3(BJ)": 51.3, "ωB97M-V in C-PCM": 20.5}, "energy_without_thermal_terms_by_ωB97M-V_kJ_per_mol": -39.7, "centre": "Si2", "centre's_charge": 1.03, "centre's_neighbours": [{"atoms": "Si2–Si5", "group": "SiH₃, which leaves", "length_ang": 3.65, "bond_order": 0.08, "charge": -0.28}, {"atoms": "Si2–O1", "group": "OH", "length_ang": 1.677, "bond_order": 0.74, "charge": -0.86, "hydrogen_bonds_accepted": 1, "angle_from_the_leaving_atom": 169}, {"atoms": "Si2–Si3", "group": "SiH₃", "length_ang": 2.356, "bond_order": 0.94, "charge": 0.34, "angle_from_the_leaving_atom": 80}, {"atoms": "Si2–Si4", "group": "SiH₃", "length_ang": 2.356, "bond_order": 0.93, "charge": 0.33, "angle_from_the_leaving_atom": 75}, {"atoms": "Si2–O6", "group": "OH", "length_ang": 1.679, "bond_order": 0.68, "charge": -0.88, "hydrogen_bonds_accepted": 2, "angle_from_the_leaving_atom": 65}]}, {"point": "intermediate 2", "what": "an intermediate with the bond broken and a new group on the centre", "molecules": "Si₃H₈O₂ + SiH₃⁻ + 4 H₂O", "free_energy_at_25_C_kJ_per_mol": {"ωB97M-V": 7.0, "PBE0-D3(BJ)": 12.0, "r²SCAN-D4": 9.4, "LC-ωPBE-D3(BJ)": 28.8, "ωB97M-V in C-PCM": -3.2}, "energy_without_thermal_terms_by_ωB97M-V_kJ_per_mol": -64.1, "centre": "Si2", "centre's_charge": 1.04, "centre's_neighbours": [{"atoms": "Si2–Si5", "group": "SiH₃, which leaves", "length_ang": 4.164, "bond_order": 0, "charge": -0.23}, {"atoms": "Si2–O1", "group": "OH", "length_ang": 1.658, "bond_order": 0.77, "charge": -0.91, "hydrogen_bonds_accepted": 1, "angle_from_the_leaving_atom": 45}, {"atoms": "Si2–Si3", "group": "SiH₃", "length_ang": 2.347, "bond_order": 0.95, "charge": 0.35, "angle_from_the_leaving_atom": 144}, {"atoms": "Si2–Si4", "group": "SiH₃", "length_ang": 2.36, "bond_order": 0.93, "charge": 0.31, "angle_from_the_leaving_atom": 70}, {"atoms": "Si2–O6", "group": "OH", "length_ang": 1.665, "bond_order": 0.74, "charge": -0.9, "hydrogen_bonds_accepted": 1, "angle_from_the_leaving_atom": 107}]}, {"point": "saddle 3", "what": "Between the two ends of its descents, H11 moves from O1 to Si5.", "unstable_mode_per_cm": "1037i", "that_mode_mostly_changes": ["O1–H11", "Si5–H11"], "free_energy_at_25_C_kJ_per_mol": {"ωB97M-V": 11.0, "PBE0-D3(BJ)": 12.1, "r²SCAN-D4": 2.9, "LC-ωPBE-D3(BJ)": 29.2, "ωB97M-V in C-PCM": 1.2}, "energy_without_thermal_terms_by_ωB97M-V_kJ_per_mol": -50.4, "centre": "Si2", "centre's_charge": 1.04, "centre's_neighbours": [{"atoms": "Si2–Si5", "group": "SiH₃, which leaves", "length_ang": 3.985, "bond_order": 0, "charge": -0.03}, {"atoms": "Si2–O1", "group": "OH", "length_ang": 1.635, "bond_order": 0.83, "charge": -0.96, "hydrogen_bonds_accepted": 1, "angle_from_the_leaving_atom": 46}, {"atoms": "Si2–Si3", "group": "SiH₃", "length_ang": 2.355, "bond_order": 0.93, "charge": 0.32, "angle_from_the_leaving_atom": 149}, {"atoms": "Si2–Si4", "group": "SiH₃", "length_ang": 2.359, "bond_order": 0.93, "charge": 0.3, "angle_from_the_leaving_atom": 73}, {"atoms": "Si2–O6", "group": "OH", "length_ang": 1.672, "bond_order": 0.72, "charge": -0.9, "hydrogen_bonds_accepted": 1, "angle_from_the_leaving_atom": 99}], "other_changing_bonds": [{"atoms": "O1–H11", "length_ang": 1.208, "bond_order": 0.42}, {"atoms": "Si5–H11", "length_ang": 1.869, "bond_order": 0.51}]}, {"point": "the products' complex", "molecules": "Si₃H₇O₂⁻ + SiH₄ + 4 H₂O", "free_energy_at_25_C_kJ_per_mol": {"ωB97M-V": -98.8, "PBE0-D3(BJ)": -78.3, "r²SCAN-D4": -92.0, "LC-ωPBE-D3(BJ)": -83.7, "ωB97M-V in C-PCM": -101.6}, "energy_without_thermal_terms_by_ωB97M-V_kJ_per_mol": -156.4, "centre": "Si2", "centre's_charge": 1.09, "centre's_neighbours": [{"atoms": "Si2–Si5", "group": "SiH₄, which leaves", "length_ang": 4.239, "bond_order": 0, "charge": 0.57}, {"atoms": "Si2–O1", "group": "OH", "length_ang": 1.669, "bond_order": 0.73, "charge": -0.93, "hydrogen_bonds_accepted": 0}, {"atoms": "Si2–Si3", "group": "SiH₃", "length_ang": 2.364, "bond_order": 0.91, "charge": 0.29}, {"atoms": "Si2–Si4", "group": "SiH₃", "length_ang": 2.371, "bond_order": 0.89, "charge": 0.26}, {"atoms": "Si2–O6", "group": "O", "length_ang": 1.611, "bond_order": 0.9, "charge": -1.02, "hydrogen_bonds_accepted": 3}]}], "barrier": {"at_25_C_kJ_per_mol": {"ωB97M-V": 38.9, "PBE0-D3(BJ)": 53.6, "r²SCAN-D4": 56.5, "LC-ωPBE-D3(BJ)": 56.0, "ωB97M-V in C-PCM": 44.7}, "range_over_the_methods_kJ_per_mol": 17.6, "that_range_as_percent_of_ωB97M-V's_barrier": 45, "by_ωB97M-V_it_runs": "from the reactants' complex to saddle 1", "its_parts_by_ωB97M-V_kJ_per_mol": {"energy_in_a_vacuum": 76.0, "the_continuum": -24.9, "zero_point_energy": -13.4, "thermal_enthalpy": -1.2, "minus_T_times_entropy": 2.5}, "the_same_rise_by_the_structures'_B3LYP-D4_kJ_per_mol": 53.9}, "rates": [{"celsius": 25, "barrier_by_ωB97M-V_kJ_per_mol": 38.9, "log10_of_the_rate_per_second_with_1_mol_per_L_of_etchant": {"ωB97M-V": 6.0, "PBE0-D3(BJ)": 3.4, "r²SCAN-D4": 2.9, "LC-ωPBE-D3(BJ)": 3.0, "ωB97M-V in C-PCM": 5.0}, "log10_of_the_dilute_rate_constant_from_the_separate_reactants_by_ωB97M-V_L_per_mol_s": 7.5}, {"celsius": 80, "barrier_by_ωB97M-V_kJ_per_mol": 41.0, "log10_of_the_rate_per_second_with_1_mol_per_L_of_etchant": {"ωB97M-V": 6.8, "PBE0-D3(BJ)": 4.9, "r²SCAN-D4": 4.5, "LC-ωPBE-D3(BJ)": 3.7, "ωB97M-V in C-PCM": 6.2}}], "net_reaction": {"about": "That bond's reaction with the neutral reagent, between separate molecules in the continuum with no explicit water, each at 1 mol/L but for water, which is pure. Against eight measured equilibria, ωB97M-V's net reactions are 28 kJ/mol (109%) too favourable for the four in which HF replaces a borate's OH, and 6 (47%) off on average for the rest.", "smiles": "O + O[Si]([SiH3])([SiH3])[SiH3] >> O[Si](O)([SiH3])[SiH3] + [SiH4]", "free_energy_at_25_C_kJ_per_mol": {"ωB97M-V": -99.7, "PBE0-D3(BJ)": -76.8, "r²SCAN-D4": -91.1, "LC-ωPBE-D3(BJ)": -84.8, "CCSD(T)": -93.1, "ωB97M-V in C-PCM": -104.0}, "energy_without_thermal_terms_by_ωB97M-V_kJ_per_mol": -84.3}, "starts_in_the_search": 9635, "series": ["Si–SiH₃, with OH or SiH₃ on the centre, in which what changes is the number of SiH₃ groups on the centre", "Si(OH)–SiH₃, with SiH₃ or GeH₃ on the centre, in which what changes is the number of GeH₃ groups on the centre", "M(OH) with three M′H₃ groups, one of which leaves, in which what changes is the elements M and M′", "Si(SiH₃)(OH)R–SiH₃, in which what changes is the group R on the centre", "Si(SiH₃)₂(OH)–SiH₃ with each etchant"], "structures_ang": {"the separate cluster": ["O 1.769 0.957 -0.796", "Si 0.400 0.199 -0.180", "Si 0.738 -2.098 -0.523", "Si 0.139 0.630 2.121", "Si -1.545 0.896 -1.312", "H 1.812 1.925 -0.749", "H 1.955 -2.570 0.191", "H -0.440 -2.839 0.001", "H 0.890 -2.403 -1.970", "H 1.317 0.153 2.893", "H -0.026 2.088 2.373", "H -1.073 -0.075 2.619", "H -1.761 2.358 -1.143", "H -2.724 0.178 -0.758", "H -1.449 0.602 -2.767"], "the reactants' complex": ["O -0.024 0.142 0.002", "Si 0.438 -1.403 0.179", "Si -1.363 -2.833 0.711", "Si 2.033 -1.683 1.897", "Si 1.423 -2.279 -1.780", "O -2.531 0.836 0.397", "O -0.357 4.241 0.624", "O 1.156 2.020 1.414", "O 0.130 1.411 -2.300", "O -1.971 2.971 -1.316", "H 0.197 3.483 0.918", "H -2.021 -2.446 1.991", "H -0.894 -4.241 0.859", "H -2.414 -2.822 -0.347", "H 3.275 -0.901 1.636", "H 1.508 -1.248 3.222", "H 2.427 -3.116 2.022", "H 2.655 -1.532 -2.163", "H 1.807 -3.708 -1.593", "H 0.492 -2.214 -2.942", "H -0.165 0.800 -2.992", "H -0.937 3.856 -0.072", "H -2.621 1.085 1.329", "H 0.732 1.288 0.868", "H 2.062 2.088 1.078", "H -1.572 0.546 0.296", "H 0.091 0.878 -1.447", "H -2.307 2.282 -0.697", "H -1.249 2.499 -1.792"], "saddle 1": ["O -3.045 2.048 -0.894", "Si -1.758 0.960 -0.626", "Si -1.176 1.415 1.598", "Si -2.579 -1.220 -0.921", "Si -0.052 1.492 -2.151", "O 2.464 0.203 0.542", "O 0.292 -0.721 -0.025", "O 3.684 -0.240 -1.790", "O 2.441 -1.205 2.867", "O -0.021 -2.375 2.035", "H -3.441 2.045 -1.778", "H -2.017 2.527 2.128", "H -1.397 0.240 2.480", "H 0.243 1.836 1.729", "H -1.720 -2.035 -1.822", "H -2.707 -1.944 0.373", "H -3.940 -1.184 -1.533", "H -0.569 2.428 -3.195", "H 1.086 2.179 -1.485", "H 0.483 0.300 -2.863", "H 2.346 1.153 0.685", "H 1.352 -0.239 0.243", "H 0.451 -1.266 -0.809", "H 2.966 -0.228 -2.439", "H 3.233 -0.049 -0.915", "H 1.593 -1.676 2.723", "H 2.519 -0.643 2.050", "H -0.769 -2.038 2.550", "H 0.037 -1.763 1.241"], "intermediate 1": ["O -0.629 0.608 -0.910", "Si -0.285 -0.710 0.129", "Si -1.396 -2.069 -1.653", "Si 1.635 -2.068 -0.081", "Si -1.843 -1.515 1.702", "O 0.512 0.488 1.281", "O 1.531 1.017 -2.615", "O -0.996 2.467 2.315", "O 2.341 2.056 -0.068", "O -0.196 3.381 -0.217", "H -0.496 1.516 -0.561", "H -1.430 -3.561 -1.474", "H -2.841 -1.718 -1.883", "H -0.788 -1.901 -3.020", "H 2.718 -1.875 0.933", "H 1.255 -3.510 -0.029", "H 2.283 -1.862 -1.412", "H -2.067 -2.980 1.524", "H -3.171 -0.863 1.490", "H -1.513 -1.305 3.145", "H 0.909 0.037 2.041", "H 0.701 0.792 -2.133", "H 1.935 0.161 -2.822", "H -0.475 1.684 1.988", "H -1.920 2.175 2.305", "H 2.235 1.711 -0.980", "H 1.769 1.457 0.473", "H 0.753 3.143 -0.163", "H -0.529 3.244 0.697"], "saddle 2": ["O 0.648 1.845 -0.423", "Si 1.083 0.267 -0.058", "Si 1.646 -0.700 -2.132", "Si 2.822 0.214 1.531", "Si 1.370 -3.231 0.947", "O -0.319 -0.406 0.575", "O -1.818 1.112 2.438", "O -2.570 -0.036 -1.108", "O -4.072 1.320 0.746", "O -1.265 2.035 -2.457", "H 0.408 2.436 0.309", "H 0.585 -1.638 -2.584", "H 1.805 0.353 -3.174", "H 2.929 -1.440 -2.032", "H 3.581 1.499 1.517", "H 3.782 -0.878 1.230", "H 2.287 0.019 2.905", "H 0.591 -4.543 0.900", "H 2.137 -3.499 2.237", "H 2.475 -3.627 -0.024", "H -0.078 -1.353 0.812", "H -2.639 1.250 1.917", "H -1.265 0.557 1.850", "H -2.191 0.681 -1.667", "H -1.825 -0.279 -0.516", "H -4.206 2.220 0.411", "H -3.586 0.848 0.021", "H -0.575 2.098 -1.759", "H -1.742 2.877 -2.414"], "intermediate 2": ["O -0.970 0.945 0.370", "Si -0.355 0.728 -1.153", "Si -0.416 2.814 -2.229", "Si -1.532 -0.978 -2.282", "Si -2.323 -1.721 1.578", "O 1.258 0.313 -1.117", "O 2.986 1.827 0.415", "O 1.209 -1.451 2.528", "O 1.798 -2.063 -0.058", "O 1.011 1.295 2.331", "H -1.442 0.117 0.776", "H -1.816 3.304 -2.337", "H 0.373 3.821 -1.467", "H 0.150 2.724 -3.602", "H -1.093 -2.330 -1.846", "H -1.251 -0.870 -3.743", "H -3.003 -0.867 -2.097", "H -1.420 -2.481 2.557", "H -2.675 -2.911 0.696", "H -3.573 -1.731 2.449", "H 2.417 1.337 -0.226", "H 1.589 -1.893 0.900", "H 2.982 2.744 0.101", "H 0.279 -1.735 2.602", "H 1.163 -0.461 2.508", "H 1.482 -0.598 -0.765", "H 1.131 -2.703 -0.351", "H 0.263 1.264 1.693", "H 1.775 1.560 1.769"], "saddle 3": ["O -1.060 0.560 0.453", "Si -0.565 0.559 -1.105", "Si -0.646 2.774 -1.900", "Si -1.859 -0.935 -2.394", "Si -1.972 -2.230 1.369", "O 0.992 -0.021 -1.295", "O 3.009 1.426 -0.272", "O 2.673 -0.031 2.013", "O 1.680 -2.120 0.411", "O 0.385 1.396 2.553", "H -1.458 -0.512 0.839", "H -2.022 3.332 -1.786", "H 0.265 3.651 -1.111", "H -0.236 2.870 -3.329", "H -1.520 -2.357 -2.108", "H -1.622 -0.708 -3.848", "H -3.315 -0.751 -2.146", "H -2.402 -2.467 2.801", "H -0.854 -3.252 1.254", "H -3.068 -2.947 0.614", "H 1.738 0.563 -0.979", "H 2.977 0.963 0.606", "H 2.737 2.338 -0.088", "H 2.338 -0.834 1.552", "H 1.856 0.443 2.303", "H 0.848 -2.499 0.744", "H 1.397 -1.460 -0.263", "H -0.171 1.113 1.776", "H -0.125 1.137 3.335"], "the products' complex": ["O 1.516 0.198 0.886", "Si 0.756 0.515 -0.567", "Si 0.625 2.874 -0.634", "Si 2.176 -0.253 -2.303", "Si -0.875 0.413 3.344", "O -0.688 -0.182 -0.710", "O -0.945 -2.605 0.285", "O -2.865 1.249 -0.241", "O -1.479 -1.094 -3.088", "O 1.511 -2.482 1.457", "H 1.595 -0.759 1.127", "H -0.137 3.441 0.515", "H -0.052 3.330 -1.881", "H 1.976 3.506 -0.620", "H 3.572 0.258 -2.171", "H 1.693 0.168 -3.651", "H 2.262 -1.744 -2.322", "H -1.831 0.547 4.475", "H -1.094 -0.895 2.687", "H 0.506 0.492 3.878", "H -1.615 -2.555 0.983", "H -1.173 -0.728 -2.209", "H -0.888 -1.671 -0.090", "H -2.703 1.713 0.593", "H -2.034 0.708 -0.393", "H -1.114 1.515 2.384", "H -1.453 -0.336 -3.689", "H 0.621 -2.642 1.048", "H 2.135 -2.978 0.906"]}, "run_times": ["search by a learned potential (OrbMol-v2) plus a model of solvation (29 atoms): 783 s on 32 vCPUs (AMD EPYC).", "convergence of saddles, with the descents to their ends, by B3LYP-D4 in C-PCM water, in PySCF, 4 runs (29 atoms): 677 to 2,171 s each on 8 vCPUs (AMD EPYC, Intel Xeon).", "relaxation of the lowest candidates by B3LYP-D4 in C-PCM water, in PySCF, 4 runs (29 atoms): 399 to 574 s each on 8 vCPUs (AMD EPYC, Intel Xeon).", "vibrations by B3LYP-D4 in C-PCM water, in PySCF, 7 runs (29 atoms): 529 to 708 s each on 32 vCPUs (AMD EPYC, Intel Xeon).", "def2-TZVPD single points in PySCF, in four functionals in SMD water, and in ωB97M-V also in C-PCM and a vacuum, 14 runs (3 to 29 atoms): 18 to 1,243 s each on 4 vCPUs (AMD EPYC, Intel Xeon).", "search by a learned potential (OrbMol-v2) plus a model of solvation, 3 runs (13 to 15 atoms): 21 to 384 s each on 16 vCPUs (AMD EPYC).", "relaxation of the lowest candidates by B3LYP-D4 in C-PCM water, in PySCF, 5 runs (3 to 15 atoms): 15 to 130 s each on 4 vCPUs (AMD EPYC).", "vibrations by B3LYP-D4 in C-PCM water, in PySCF (15 atoms): 125 s on 16 vCPUs (AMD EPYC).", "search by a learned potential (OrbMol-v2) plus a model of solvation, with no result as it stopped with an error: 64 s on 16 vCPUs (AMD EPYC).", "vibrations by B3LYP-D4 in C-PCM water, in PySCF, 4 runs (3 to 14 atoms): 7 to 368 s each on 4 vCPUs (AMD EPYC, Intel Xeon).", "search by a learned potential (OrbMol-v2) plus a model of solvation, 2 runs (3 to 5 atoms): 10 to 16 s each on 4 vCPUs (AMD EPYC)."]}